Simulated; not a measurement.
{"material": "amorphous SiO₂/largely crystalline HfO₂ with an oxide layer of 75% Ge and 25% Th", "family": "dipole layers between amorphous silica and largely crystalline hafnia", "design": {"dopant": "Ge", "codopant": "Th", "share": 25}, "added_cations_1e14_per_cm2": {"Ge": 5.44, "Th": 1.81}, "method": "Learned potentials made this structure. NEP89 quenched the two films, and PET-MAD relaxed them, and then, with every mass set to 25 u, melted the middle of the stack at 5000 K, held it at 3200 K for 4.5 ps, cooled it to 1400 K in 9 ps and then to 100 K, and relaxed it. r²SCAN at 500 eV (PAW, Γ point, dipole correction) then relaxed it for up to 12 steps, towards 0.12 eV/Å. Atoms tagged 0 stayed where the potentials put them, and those tagged 2 moved as one body. The undoped stacks' and crystalline oxides' values were calculated beforehand in the DFT code, with the same PAW files. A threshold shift is the vacuum step of a blank, which is the same stack with a layer of HfO₂, less this stack's.", "check_against_measurements": "This method missed its check: for six elements, differences between mean shifts were 0.32 V off, where 0.25 was allowed and predicting no change gives 0.44. That supports a large change's direction, and not its size. The other quantities are unchecked. No measured shift was compared for Ge. No measured shift was compared for Th.", "limits": "There is no silicon channel, gate metal or fixed charge, and the layer was put at the interface by hand. The potentials have no explicit long-range electrostatics. PET-MAD's energies favour large dipoles more than r²SCAN's do, so it probably exaggerates differences between layers. The slab's free faces can set its gap. The melt's height is fixed by an assumed volume for each oxide, which the added thickness mostly repeats.", "note": "This is one small glass. Its step scatters from glass to glass by 0.6 to 1.2 V, depending on the layer, so only the mean of many is a prediction. A state's shares are as the DFT code divides it among the atoms, and another division would give other shares.", "zero_of_the_shifts": "The blank only adds HfO₂ to HfO₂, which should shift nothing, yet its vacuum step lies 0.26 ± 0.05 V from that of the stack with no layer, for an unknown cause. So the zero of these shifts is unsure by about that much, and those from the blank were mostly more negative than the measured ones. This layer's mean shift is negative from the blank and positive from the stack with no layer, so the calculation doesn't show which way it moves a threshold.", "threshold_shift_of_all_cells_V": {"mean": -0.106, "standard_error": 0.07, "cells": 124, "mean_from_the_stack_with_no_layer": 0.166}, "r2SCAN": {"vacuum_step_hafnia_less_silica_eV": -0.988, "slab_gap_eV": 3.949, "highest_filled_state_shares": {"O": 0.95, "Si": 0.0, "Hf": 0.05, "Th": 0.0, "Ge": 0.0}, "lowest_empty_state_shares": {"O": 0.59, "Si": 0.04, "Hf": 0.12, "Th": 0.06, "Ge": 0.19}, "threshold_shift_V": -0.537, "largest_force_left_eV_per_angstrom": 0.056, "dopants": {"Ge": {"effective_coordination_number": 4.05, "oxygen_bond_angstrom": 1.758, "share_of_its_oxygens_on_Si": 0.24, "share_of_its_oxygens_on_Hf": 0.48}, "Th": {"effective_coordination_number": 4.69, "oxygen_bond_angstrom": 2.284, "share_of_its_oxygens_on_Si": 0.3, "share_of_its_oxygens_on_Hf": 0.5}}, "Si_O_Si_bridges": 40, "oxygens_on_one_Si": 17, "O_O_bonds": 0}, "structure_from_the_learned_potentials": {"cell_angstrom": [10.5, 10.5, 29.0], "elements": "O Si Si O O O Si O O O O Si O Si Si O Si Si O O O Si Si O O O O O O O O O Si O O O Si Si O O O Si O O O O Si O Si O Si O O O O Si O O Si Si O O Si Si O O Si O Si O O O Hf O O Hf O O Hf O O O Hf Hf Hf O O Hf O O Hf O O Hf O O O Hf O O O O O O Hf Hf O O O O O O O O O O O Hf Hf O O O O O O Hf Hf O O Hf O O Hf Hf Hf O O O O Hf O Hf Hf Hf O O Th Th O Ge O O O O Ge O Ge O O Ge O O O O O Ge Ge O", "tags": "110111100111101011111011101101111001010000000011000001100111110010010000122122112221122122111222111111122111211212221221112122122211222221111221111111111111111111111111", "positions_angstrom": [[1.454, 2.6, 9.648], [1.74, 7.998, 9.323], [0.545, 3.571, 8.758], [0.197, 3.086, 12.081], [10.124, 4.367, 9.837], [9.813, 0.894, 13.234], [5.96, 0.837, 12.131], [4.433, 6.752, 5.172], [5.133, 9.379, 5.668], [8.416, 9.062, 10.358], [4.856, 5.492, 9.431], [8.652, 4.87, 10.325], [0.342, 9.264, 12.335], [8.955, 9.348, 6.808], [7.316, 2.453, 18.89], [5.259, 4.156, 5.227], [0.248, 7.748, 11.797], [6.923, 8.752, 10.941], [1.7, 7.099, 12.321], [5.269, 0.995, 10.617], [8.444, 4.57, 11.897], [8.358, 6.497, 8.062], [3.024, 8.065, 11.963], [5.221, 4.638, 12.689], [7.172, 1.859, 12.392], [4.256, 7.725, 7.609], [8.697, 6.371, 9.641], [9.518, 6.959, 12.445], [6.817, 6.023, 7.985], [8.581, 3.454, 19.533], [3.807, 6.531, 20.168], [6.533, 9.768, 12.161], [5.946, 0.216, 9.352], [9.848, 2.943, 7.784], [9.446, 10.3, 8.022], [4.184, 6.952, 12.21], [4.066, 5.213, 5.606], [1.52, 2.579, 11.296], [5.896, 3.523, 7.638], [5.955, 1.586, 5.712], [10.474, 4.151, 5.495], [6.244, 3.152, 6.092], [1.408, 8.662, 7.845], [2.59, 8.597, 5.604], [10.284, 9.016, 5.883], [8.441, 7.936, 7.382], [7.858, 2.53, 15.889], [9.904, 0.615, 10.556], [6.064, 0.06, 6.326], [7.864, 3.404, 5.905], [1.165, 8.214, 6.312], [2.559, 4.74, 5.158], [1.379, 4.453, 7.661], [7.484, 0.77, 9.367], [2.756, 3.498, 11.725], [1.242, 4.994, 6.109], [0.971, 6.608, 6.141], [2.45, 6.556, 9.111], [0.175, 0.327, 11.977], [8.853, 10.43, 9.541], [3.255, 9.184, 13.065], [7.276, 4.179, 9.713], [9.262, 3.897, 6.57], [3.867, 6.323, 8.398], [2.77, 8.673, 10.457], [5.434, 0.229, 7.826], [4.122, 8.143, 6.011], [0.37, 7.794, 10.17], [6.134, 4.733, 8.699], [9.126, 5.378, 7.212], [7.634, 10.082, 6.169], [3.843, 5.244, 7.205], [5.342, 5.317, 19.728], [5.613, 7.74, 22.025], [5.612, 10.463, 21.832], [7.172, 7.64, 18.168], [9.112, 7.739, 22.024], [7.364, 5.253, 23.787], [10.435, 6.133, 16.531], [7.755, 0.963, 15.473], [9.115, 10.462, 21.832], [0.362, 2.812, 23.837], [9.112, 3.96, 23.414], [5.787, 10.47, 19.643], [6.246, 5.655, 15.855], [3.861, 5.254, 23.787], [9.11, 2.488, 22.024], [2.234, 5.177, 19.672], [3.862, 8.062, 23.839], [7.362, 2.812, 23.842], [9.348, 10.125, 19.773], [0.239, 8.795, 19.911], [7.076, 7.509, 16.245], [9.114, 9.209, 23.415], [0.363, 8.061, 23.838], [0.363, 0.004, 23.789], [5.322, 8.997, 18.252], [8.871, 2.832, 12.863], [0.399, 5.969, 20.218], [0.533, 1.8, 16.588], [6.087, 3.543, 19.037], [1.706, 6.619, 17.977], [9.838, 10.031, 17.769], [0.361, 5.254, 23.787], [2.113, 3.959, 23.413], [9.116, 5.392, 19.611], [3.874, 7.479, 16.399], [10.431, 1.327, 19.935], [7.362, 0.002, 23.789], [5.973, 1.38, 18.238], [1.702, 5.614, 15.586], [9.114, 5.213, 21.829], [4.096, 1.085, 20.052], [2.113, 10.462, 21.832], [5.613, 5.214, 21.831], [5.613, 2.488, 22.026], [0.234, 8.136, 16.229], [5.613, 3.96, 23.414], [7.362, 6.624, 22.313], [6.034, 5.971, 17.88], [2.6, 9.616, 17.784], [7.274, 6.319, 20.081], [2.113, 2.488, 22.024], [3.36, 1.966, 17.024], [3.862, 2.812, 23.84], [3.862, 1.373, 22.315], [10.457, 2.626, 18.394], [7.363, 8.061, 23.841], [2.112, 5.213, 21.83], [2.113, 9.209, 23.414], [10.113, 4.605, 17.851], [1.693, 3.313, 19.006], [0.362, 6.624, 22.312], [5.613, 9.21, 23.415], [0.361, 1.373, 22.314], [2.112, 7.74, 22.022], [3.862, 0.003, 23.79], [8.612, 8.774, 14.273], [2.172, 0.431, 14.843], [0.944, 8.613, 18.086], [9.082, 6.91, 18.142], [7.362, 1.374, 22.315], [3.862, 6.624, 22.313], [4.137, 2.577, 18.727], [6.759, 3.729, 15.974], [4.634, 9.949, 15.594], [9.63, 10.278, 15.398], [3.016, 4.78, 13.419], [7.459, 1.256, 20.105], [4.062, 9.086, 17.007], [6.787, 7.187, 11.332], [4.777, 0.996, 13.266], [8.947, 3.114, 14.818], [3.882, 3.934, 20.222], [3.732, 10.43, 14.165], [1.635, 1.004, 11.762], [5.815, 6.196, 12.365], [8.321, 2.306, 17.505], [9.099, 5.954, 15.085], [8.526, 7.104, 13.914], [2.386, 3.129, 14.621], [6.822, 6.458, 13.851], [3.629, 4.877, 17.984], [7.505, 9.215, 19.5], [5.913, 9.118, 9.729], [3.078, 5.939, 16.674], [2.127, 1.927, 15.827], [4.344, 5.315, 15.374]]}, "structure_after_r2SCAN": {"cell_angstrom": [10.5, 10.5, 29.0], "elements": "O Si Si O O O Si O O O O Si O Si Si O Si Si O O O Si Si O O O O O O O O O Si O O O Si Si O O O Si O O O O Si O Si O Si O O O O Si O O Si Si O O Si Si O O Si O Si O O O Hf O O Hf O O Hf O O O Hf Hf Hf O O Hf O O Hf O O Hf O O O Hf O O O O O O Hf Hf O O O O O O O O O O O Hf Hf O O O O O O Hf Hf O O Hf O O Hf Hf Hf O O O O Hf O Hf Hf Hf O O Th Th O Ge O O O O Ge O Ge O O Ge O O O O O Ge Ge O", "tags": "110111100111101011111011101101111001010000000011000001100111110010010000122122112221122122111222111111122111211212221221112122122211222221111221111111111111111111111111", "positions_angstrom": [[1.513, 2.666, 9.639], [1.787, 8.044, 9.312], [0.545, 3.571, 8.758], [0.346, 3.288, 12.068], [10.11, 4.368, 9.815], [9.914, 1.075, 13.141], [6.056, 1.04, 12.062], [4.433, 6.752, 5.172], [5.133, 9.379, 5.668], [8.49, 9.216, 10.388], [4.862, 5.499, 9.423], [8.668, 4.93, 10.302], [0.447, 9.423, 12.268], [8.955, 9.348, 6.808], [7.502, 2.868, 18.749], [5.259, 4.156, 5.227], [0.359, 7.887, 11.795], [6.994, 8.921, 10.951], [1.839, 7.292, 12.311], [5.342, 1.165, 10.557], [8.496, 4.722, 11.883], [8.358, 6.497, 8.062], [3.143, 8.269, 11.902], [5.337, 4.838, 12.589], [7.302, 2.021, 12.299], [4.256, 7.725, 7.609], [8.737, 6.421, 9.624], [9.663, 7.082, 12.47], [6.817, 6.023, 7.985], [8.756, 3.879, 19.39], [4.01, 6.946, 19.986], [6.572, 9.951, 12.144], [5.993, 0.327, 9.326], [9.848, 2.943, 7.784], [9.446, 10.3, 8.022], [4.325, 7.182, 12.136], [4.066, 5.213, 5.606], [1.649, 2.728, 11.281], [5.896, 3.523, 7.638], [5.955, 1.586, 5.712], [10.474, 4.151, 5.495], [6.244, 3.152, 6.092], [1.408, 8.662, 7.845], [2.59, 8.597, 5.604], [10.284, 9.016, 5.883], [8.441, 7.936, 7.382], [7.99, 2.843, 15.795], [9.981, 0.768, 10.485], [6.064, 0.06, 6.326], [7.864, 3.404, 5.905], [1.165, 8.214, 6.312], [2.559, 4.74, 5.158], [1.379, 4.453, 7.661], [7.532, 0.883, 9.303], [2.904, 3.636, 11.645], [1.242, 4.994, 6.109], [0.971, 6.608, 6.141], [2.471, 6.581, 9.141], [0.267, 0.476, 11.897], [8.899, 10.548, 9.523], [3.364, 9.42, 12.969], [7.295, 4.215, 9.712], [9.262, 3.897, 6.57], [3.867, 6.323, 8.398], [2.834, 8.792, 10.375], [5.434, 0.229, 7.826], [4.122, 8.143, 6.011], [0.431, 7.859, 10.175], [6.134, 4.733, 8.699], [9.126, 5.378, 7.212], [7.634, 10.082, 6.169], [3.843, 5.244, 7.205], [5.544, 5.718, 19.592], [5.826, 8.184, 21.857], [5.825, 10.907, 21.664], [7.371, 8.043, 18.029], [9.326, 8.184, 21.856], [7.578, 5.698, 23.618], [10.61, 6.48, 16.378], [7.863, 1.276, 15.404], [9.328, 10.907, 21.664], [0.575, 3.257, 23.668], [9.326, 4.405, 23.245], [5.977, 10.884, 19.48], [6.391, 5.994, 15.774], [4.075, 5.698, 23.619], [9.324, 2.933, 21.856], [2.438, 5.583, 19.512], [4.075, 8.506, 23.671], [7.576, 3.256, 23.674], [9.539, 10.53, 19.629], [0.435, 9.21, 19.787], [7.272, 7.87, 16.112], [9.327, 9.654, 23.247], [0.576, 8.506, 23.67], [0.577, 0.449, 23.621], [5.497, 9.39, 18.113], [8.999, 3.001, 12.806], [0.61, 6.398, 20.046], [0.699, 2.11, 16.501], [6.274, 3.952, 18.883], [1.892, 6.986, 17.802], [10.002, 10.369, 17.631], [0.575, 5.699, 23.619], [2.327, 4.404, 23.245], [9.321, 5.809, 19.463], [4.12, 7.794, 16.268], [10.632, 1.73, 19.776], [7.576, 0.447, 23.621], [6.167, 1.785, 18.079], [1.866, 5.972, 15.412], [9.328, 5.658, 21.661], [4.296, 1.508, 19.895], [2.327, 10.907, 21.664], [5.827, 5.658, 21.663], [5.827, 2.933, 21.858], [0.377, 8.487, 16.065], [5.827, 4.405, 23.246], [7.576, 7.069, 22.145], [6.224, 6.373, 17.758], [2.744, 9.926, 17.607], [7.488, 6.752, 19.92], [2.327, 2.932, 21.856], [3.55, 2.266, 16.892], [4.076, 3.257, 23.672], [4.076, 1.818, 22.147], [10.655, 3.023, 18.253], [7.577, 8.506, 23.673], [2.325, 5.658, 21.662], [2.326, 9.654, 23.246], [10.302, 4.995, 17.712], [1.888, 3.718, 18.84], [0.575, 7.068, 22.144], [5.827, 9.654, 23.247], [0.575, 1.818, 22.146], [2.326, 8.184, 21.854], [4.076, 0.448, 23.622], [8.731, 9.054, 14.104], [2.296, 0.695, 14.754], [1.089, 8.944, 17.959], [9.302, 7.323, 17.997], [7.575, 1.818, 22.147], [4.076, 7.069, 22.145], [4.316, 2.987, 18.563], [6.908, 4.061, 15.862], [4.791, 10.256, 15.452], [9.734, 10.546, 15.308], [3.149, 5.005, 13.302], [7.65, 1.676, 19.952], [4.234, 9.412, 16.874], [6.922, 7.347, 11.282], [4.866, 1.276, 13.164], [9.107, 3.379, 14.727], [4.079, 4.346, 20.071], [3.841, 10.69, 14.049], [1.731, 1.148, 11.733], [5.934, 6.392, 12.315], [8.512, 2.683, 17.388], [9.172, 6.22, 15.057], [8.617, 7.373, 13.879], [2.479, 3.407, 14.541], [6.918, 6.724, 13.79], [3.808, 5.232, 17.814], [7.698, 9.638, 19.337], [5.976, 9.246, 9.743], [3.252, 6.281, 16.496], [2.285, 2.194, 15.737], [4.503, 5.618, 15.222]]}, "run_times": ["melt and quench of 2 cells with the learned potential PET-MAD, 64 runs (168 atoms): 2,076 to 5,942 s each on 4 vCPUs (AMD EPYC, Intel Xeon).", "r²SCAN relaxation, 127 runs (168 atoms): 163 to 1,431 s each on 16 vCPUs (AMD EPYC, Intel Xeon).", "HSE06 single point, 4 runs (168 atoms): 518 to 877 s each on 16 vCPUs (AMD EPYC, Intel Xeon)."]}